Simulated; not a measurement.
{"series": "Capture at the (-3/-4) level of As on a cation's site, in several hosts", "what_changes": "the host", "about": "These values are gathered from the members' own records, and the series may have further members that aren't given here. A pair of members is compared in the methods that have both. The methods disagree on it if two put it in opposite orders, each by more than any stated margin, and it's otherwise too close to tell if one is within that margin. Signs are counted likewise. A percentage is null where the mean size is within the margin. Agreement between methods doesn't show that they're right.", "quantities": [{"quantity": "the level above the valence band, in eV", "methods_and_checks": ["DFT, in supercells of 120 to 224 sites, with the screened hybrid HSE06, r²SCAN with 1/ε∞ of exact exchange (DD-r²SCAN), the middle-range hybrid HISS and plain r²SCAN. Each has its own band edges and its own curves, along the line between the two charges' minima. A small v is a vacancy. HSE06's levels passed their lab check, missing 55 measured ones, mostly in Si, Ge and GaN, by 0.13 eV on average (10% of the gap), while HISS's and r²SCAN's failed it. HSE06's differences within a host missed by 0.14 eV, nearly their own mean size, its only three in oxides were about 0.4 eV too shallow, and no gate oxide or silicon nitride was checked."], "members": [{"member": "As_Al in wurtzite AlN", "note": "-3 is never the stable charge. Its own record has further notes. It's outside the gap in r²SCAN.", "HSE06": 5.51, "DD-r²SCAN": 6.07, "HISS": 6.02, "r²SCAN": 5.02}, {"member": "As_Hf in monoclinic HfO₂", "note": "-3 is never the stable charge. -4 is never the stable charge. Its own record has further notes. In As_Hf(-4), As has left its site. It's outside the gap in r²SCAN.", "HSE06": 5.64, "DD-r²SCAN": 6.0, "HISS": 6.29, "r²SCAN": 4.78}], "agreement": {"margin": 0.03, "all methods": {"on_each_member's_sign": {"agree": 2, "disagree": 0}, "on_each_pair's_order": {"agree": 0, "disagree": 1}}, "DD-r²SCAN against HSE06": {"on_each_member's_sign": {"agree": 2, "disagree": 0}, "on_each_pair's_order": {"agree": 0, "disagree": 1}, "mean_difference": 0.46, "mean_absolute_difference_as_percent_of_the_mean_size": 8.3, "mean_absolute_difference_in_changes_between_members_as_percent_of_their_mean_size": 153.8}, "HISS against HSE06": {"on_each_member's_sign": {"agree": 2, "disagree": 0}, "on_each_pair's_order": {"agree": 1, "disagree": 0}, "mean_difference": 0.58, "mean_absolute_difference_as_percent_of_the_mean_size": 10.4, "mean_absolute_difference_in_changes_between_members_as_percent_of_their_mean_size": 107.7}, "r²SCAN against HSE06": {"on_each_member's_sign": {"agree": 2, "disagree": 0}, "on_each_pair's_order": {"agree": 0, "disagree": 1}, "mean_difference": -0.675, "mean_absolute_difference_as_percent_of_the_mean_size": 12.1, "mean_absolute_difference_in_changes_between_members_as_percent_of_their_mean_size": 284.6}}}, {"quantity": "the mean of the two charges' relaxation energies, in eV", "methods_and_checks": ["DFT, in supercells of 120 to 224 sites, with the screened hybrid HSE06, r²SCAN with 1/ε∞ of exact exchange (DD-r²SCAN), the middle-range hybrid HISS and plain r²SCAN. Each has its own band edges and its own curves, along the line between the two charges' minima. A small v is a vacancy. These missed their lab check: 20 in HSE06, mostly in GaN, were too large by 0.17 eV on average (53% of their mean), as an offset and not a factor, though changes within a host were good to 28%."], "members": [{"member": "As_Al in wurtzite AlN", "note": "-3 is never the stable charge. Its own record has further notes.", "HSE06": 0.9, "DD-r²SCAN": 0.94, "HISS": 0.97, "r²SCAN": 0.85}, {"member": "As_Hf in monoclinic HfO₂", "note": "-3 is never the stable charge. -4 is never the stable charge. Its own record has further notes. In As_Hf(-4), As has left its site. HSE06's, DD-r²SCAN's, HISS's and r²SCAN's rest on an extended curve."}]}, {"quantity": "the classical barrier to capturing an electron, in eV, where the level is in the gap and the curves give one under 2.5", "methods_and_checks": ["DFT, in supercells of 120 to 224 sites, with the screened hybrid HSE06, r²SCAN with 1/ε∞ of exact exchange (DD-r²SCAN), the middle-range hybrid HISS and plain r²SCAN. Each has its own band edges and its own curves, along the line between the two charges' minima. A small v is a vacancy. These missed their lab check: half of 16 in HSE06 were 0.12 to 2.3 eV where the measured activation energy is under 0.09, so a high one doesn't show that the real capture is slow."], "members": [{"member": "As_Al in wurtzite AlN", "note": "-3 is never the stable charge. Its own record has further notes.", "DD-r²SCAN": 0.04, "HISS": 0.04}, {"member": "As_Hf in monoclinic HfO₂", "note": "-3 is never the stable charge. -4 is never the stable charge. Its own record has further notes. In As_Hf(-4), As has left its site. DD-r²SCAN's and HISS's rest on an extended curve."}]}]}